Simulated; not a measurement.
{"what": "the Mo 3d XPS line at a defect", "defect": "interstitial H", "place": "3.3 Å inside the electrode from interface 1", "stack": "monoclinic HfO₂(010) between Mo(110) electrodes with 5.6 more O per nm²", "series": ["XPS lines: Interstitial H, in a stack of monoclinic HfO₂(010) between Mo(110) electrodes with 5.6 more O per nm², by its depth"], "model": "The clean cell has 255 atoms and an area of 107 Å², with sides of 10.6 and 10.2 Å. It repeats the electrode and the oxide with no vacuum, so it's a shorted capacitor with two interfaces, whose outer planes of metal are 21.5 Å apart. The electrode is 5 atomic planes of bcc Mo(110). It's strained by +2.5% and −1.0% in the plane, to fit the oxide, which has r²SCAN's lattice. The oxide has 6 O atoms beyond its formula for each interface. From interface 1 to 2, its planes of 8 cations have 14, 16, 16, 16, 16, 16, 16 and 14 O atoms before, between and after them. The learned potential PET-MAD annealed its faces from 2200 K, with springs that kept the electrode whole and the layers from mixing. r²SCAN took the lowest of 3 such stacks, tried 14 local disturbances on it (none of the last round lowered it by over 0.06 eV), and relaxed its atoms and period. It is one model, and a real interface has many structures.", "method": "XPS binding energies by ΔSCF in VASP 6.6.1, with plane waves to 420 eV and PAW potentials, in the meta-GGA r²SCAN, the meta-GGA LAK and the GGA PBEsol, each self-consistent. A binding energy is the total energy with one core electron taken from one atom, less the ground state's, with the atoms held. The valence electrons relax about the hole. The hole is spherical and has no spin, and the other core electrons are frozen, so there are no multiplets, spin–orbit splittings, satellites or widths. The structures were relaxed beforehand in our DFT code's r²SCAN. The runs have the one k-point (¼, ¼, 0), 0.2 eV of Gaussian smearing and no spin. The electron goes to the Fermi level, so the cell stays neutral. The hole's periodic images are removed by this study's own model of a Gaussian charge between grounded plates, with the oxide's calculated optical permittivity. The metal's electrons screen the hole, partly on its own atom, whose gain is counted in the bands within about 1 eV of the Fermi level. Holes are made only in the metal and within about 5.5 Å of it, since in so small a cell a further one and its images can pull the oxide's conduction band down to the Fermi level. The defect has the lowest form that a search found near its site, from starts that were built by rule or proposed by learned potentials. It's named as it was built, and its bonds show what it became. Only a few of the added and near atoms have a hole. Most near ones were picked for a bond to an added atom or for the largest change of their potential in our DFT code, so they aren't typical. The Fermi level sets its charge. Its own images are removed by that model too, with the static permittivity and a charge that is fitted to the far atoms' levels. The PAW files are H, Hf_sv_GW, Mo_sv and O. Where mixing didn't settle, a run went on by direct minimisation, and any error from FEXCP is that first try's.", "known_errors": "Against measurements, this study's HSE06 values (r²SCAN's at metals) were off on average by 0.32 eV (28.4%) in 55 shifts of atoms at interfaces or defects (with the right sign in 50 of the 51 of 0.3 eV or more), 0.33 eV (12.1%) in 16 shifts between layers (with the right sign in 16 of the 16 of 0.3 eV or more) and 0.42 eV (42% of a typical shift of 1 eV) in 38 lines counted from another element's or from a metal's Fermi level. Our marks are 25% with nine right signs in ten for each of the first two groups, and 0.5 eV for the third. By those, the first misses. Without GeO₂'s values, whose miss led us to change Ge's PAW file, the first group was 0.29 eV (26.6%) off, and the first misses. 49 more measured values have no calculated one. A measured peak's assignment to a bonding is itself often inferred, and some were measured on another shell, as Ga's and Ge's 3d. As a test of the frozen core, HSE06's shifts between gas molecules were set against all-electron ΔSCF in PySCF: Mo 3d was, in one shift, 0.33 eV (7%) too large. The oxide's binding energies include this model's interface dipole, and are probably too high: against 18 measurements, such stacks' barriers for electrons in our DFT code's HSE06 were 0.8 eV off on average (25%) with oxidised interfaces and 1.3 eV (42%) with stoichiometric ones, mostly too low. In r²SCAN, in two stacks on Ru, a 4 × 4 mesh of k-points lowered the metal's line by 0.12 to 0.13 eV, which can be most of a metal atom's shift, and six of the oxide's by up to 0.06 eV (6% of a shift of 1 eV). In four stacks, twice the area moved eight of the oxide's lines by −0.07 to +0.12 eV. It raised most those whose hole draws part of an electron into the oxide, as happens where the barrier is low. ", "conventions": "A shift is positive where the binding energy is higher, and counts from a layer's mean line in the clean stack: Mo 3d from that of the electrode. A mean line is that of the layer's regular inner atoms, with their mean initial state and the mean screening of up to three of them. In the oxide they are those 3 to 5.5 Å from the metal, which screens them more than it would a thick film, and so unevenly that this zero is uncertain by a few tenths of an eV. A shift's initial-state part is that of the core's Kohn–Sham level in the ground state, and its final-state part is the rest, which comes from how the hole is screened. Each binding energy is calculated as a difference from the same line in a gas, and put on an absolute scale by the measured Mo 3d₅/₂ at 233.9 eV in Mo(C₅H₅)₂H₂ (as given in Wiebelhaus, Inorg. Chem.). A shift uses no measured value. Bader charges are our DFT code's, in r²SCAN, without the hole. Atoms keep their numbers in the clean stack. A depth counts from the plane that divides two layers, which an interface's own atoms can lie on either side of. Added atoms follow the last. A change is an atom's binding energy with the defect, less its own in the clean stack. Places in Å count from the defect's centre, with z across the layers.", "mean_lines_of_the_clean_stack": [{"line": "Mo 3d", "layer": "electrode", "inner_atoms": 15, "of_which_a_hole_counts_in_the_mean": 1, "shift_eV": "the zero", "Mo 3d₅/₂ binding energy from the Fermi level, eV": {"r²SCAN": 228.13, "LAK": 228.19, "PBEsol": 228.18}, "standard_deviation_of_their_initial_state_shifts_in_PBEsol_eV": 0.03}], "the_same_atoms_in_the_clean_stack": [{"atom": "Mo59", "place": "2.1 Å into the electrode from the electrode's outer plane at interface 1", "bonds_angstrom": {"Mo47": 2.664, "Mo60": 2.712, "Mo74": 2.741, "Mo44": 2.752, "Mo33": 2.762, "Mo50": 2.794, "Mo63": 2.807, "Mo57": 2.814, "Mo75": 3.072, "Mo62": 3.127, "Mo32": 3.155, "Mo56": 3.157, "Mo51": 3.163, "Mo45": 3.21}, "bader_charge": 0.03, "Mo 3d shift, eV": {"r²SCAN": -0.03, "LAK": -0.02, "PBEsol": -0.04}, "parts_of_PBEsol's_shift_eV": {"initial_state": -0.01, "final_state": -0.03}, "Mo 3d₅/₂ binding energy from the Fermi level, eV": {"r²SCAN": 228.1, "LAK": 228.16, "PBEsol": 228.14}}], "with_the_defect": [{"place": "3.3 Å into the electrode from the electrode's outer plane at interface 1", "new_bonds_angstrom": {"Mo33–H256": 1.84, "Mo45–H256": 1.85, "Mo59–H256": 1.84, "Mo60–H256": 1.88}, "atoms_with_a_hole": [{"atom": "Mo59", "which": "bonded to the added H", "place": "2.0 Å into the electrode from the electrode's outer plane at interface 1", "bonds_angstrom": {"H256": 1.842, "Mo47": 2.632, "Mo74": 2.682, "Mo63": 2.782, "Mo50": 2.782, "Mo44": 2.818, "Mo57": 2.855, "Mo62": 3.061, "Mo75": 3.062, "Mo56": 3.135, "Mo32": 3.171}, "bader_charge": 0.12, "Mo 3d shift, eV": {"r²SCAN": -0.03, "LAK": -0.01, "PBEsol": -0.05}, "parts_of_PBEsol's_shift_eV": {"initial_state": 0.0, "final_state": -0.05}, "Mo 3d₅/₂ binding energy from the Fermi level, eV": {"r²SCAN": 228.1, "LAK": 228.18, "PBEsol": 228.14}, "change_eV": {"r²SCAN": 0.0, "LAK": 0.01, "PBEsol": -0.01}, "parts_of_PBEsol's_change_eV": {"initial_state": 0.02, "final_state": -0.03}}], "near_atoms_angstrom": {"H256": [0.0, 0.0, 0.0], "Mo59": [-0.2, -1.33, 1.26], "Mo33": [-1.45, -0.24, -1.12], "Mo45": [1.38, 0.45, -1.14], "Mo60": [0.11, 1.46, 1.18], "Mo44": [1.06, -2.28, -1.08], "Mo57": [2.55, -0.57, 1.13], "Mo42": [-1.16, 2.46, -1.12], "Mo51": [-2.64, 0.73, 1.13], "Mo75": [1.26, 0.48, 3.24], "Mo32": [-1.65, -2.93, -1.06], "Mo29": [-0.17, -1.29, -3.29], "Mo30": [0.09, 1.42, -3.36], "Mo50": [-2.91, -1.94, 1.12], "Mo38": [1.58, 3.14, -1.12], "Mo58": [2.83, 2.13, 1.08], "Mo63": [-1.59, -0.27, 3.42]}, "PBEsol's initial-state changes of the near atoms' lines, with no hole, eV": {"Mo59 3d": 0.02, "Mo33 3d": 0.04, "Mo45 3d": 0.03, "Mo60 3d": 0.05, "Mo44 3d": 0.04, "Mo57 3d": 0.04, "Mo42 3d": 0.03, "Mo51 3d": 0.03, "Mo75 3d": 0.02, "Mo32 3d": 0.01, "Mo29 3d": 0.02, "Mo30 3d": 0.02, "Mo50 3d": 0.01, "Mo38 3d": 0.02, "Mo58 3d": 0.02, "Mo63 3d": 0.0}}], "median minutes for one hole on 32 CPUs, with each functional starting from the last one's orbitals": {"PBEsol": 13.5, "r²SCAN": 10.1, "LAK": 10.7}, "run_times": ["single points of the ground state in VASP, in PBEsol, then r²SCAN, then LAK, 2 runs (255 to 256 atoms): 1,766 to 2,354 s each on 32 vCPUs (AMD EPYC).", "single points with a core hole in VASP, in PBEsol, then r²SCAN, then LAK, 3 runs (255 to 256 atoms): 2,016 to 2,208 s each on 32 vCPUs (AMD EPYC, Intel Xeon)."]}